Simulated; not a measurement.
{"step": "MoOBr* → MoBr* + O*", "covered_by": "O*, 15 in the cell, or 12.1 a nm²", "face": "tetragonal MoSi₂(112)", "about": "Part of a network of reactions for the thermal atomic layer deposition of MoSi2 on itself. The slab was cut from the crystal at rev-vdW-DF2's lattice (a = 3.215, c = 7.867 Å), and is 8.3 Å thick, with its lowest 57% of atoms held and Si outermost. In rev-vdW-DF2 it had the lowest surface energy of 19 endings of 9 low-index faces that aren't polar, each in its smallest cell, at chemical potentials midway between those of the film's equilibria with its two neighbouring solids. In rev-vdW-DF2's tests of this slab with Cl, CO and an adatom, a finer k-mesh than the energies' moved an energy of adsorption by up to 0.02 eV (1.8%), a wider cell (where the site was the same) by 0.03 eV (2.3%), and more held layers by 0.09 eV (7.4%), where the percentages are of those energies' mean size. Its outer atoms shift off their symmetric places, in patterns that lie within 0.02 eV a cell of one another. The film is taken to be this form of the crystal, though it may grow in another, or be amorphous.", "method": "Plane-wave PAW DFT in our DFT code. rev-vdW-DF2 made the structures and vibrations, from starts that learned potentials proposed, and r²SCAN+rVV10, optB88-vdW and RPBE are single points on those structures. optB88-vdW is close kin to rev-vdW-DF2, so their agreement shows little. RPBE has no dispersion, so it binds large fragments too weakly, to the slab and to each other. A star marks what is adsorbed. Energies are electronic, with no zero-point energy unless they say so. PET-MAD ran with D3 dispersion. The slab is Mo24Si60, with its lowest 48 atoms held, in a cell of 1.24 nm² by 25 Å, with a dipole correction. Its k-mesh is 2×2 shifted for structures and 3×3 for energies, which are extrapolated from a Gaussian smearing of 0.2 eV. Each energy had a search for lower electronic states. rev-vdW-DF2's also tested for a magnet, and the other methods have spin only where it found one. In a bond or a structure the slab's atoms are marked (s) and the layer's (l), and z is from the slab's highest atom under the layer alone. Atoms count as bonded within 1.22 times the sum of their covalent radii plus 0.1 Å, and hollows of different stacking aren't told apart. Wavenumbers are with the slab held still, so by the reduced mass the stretch of a bond to one of its atoms is too low, by up to about half where that atom is much the lighter. The layer is held still too, so the stretch of a heavy atom's bond to one of its light atoms can be several times too low. The layer's copies are spectators, and whatever the equation names is added to them. Every structure has that same count, which stay whole on the slab but are arranged anew, and its energy is taken against the layer alone, as its own search arranged it, which needn't be the lowest way. What is added can squeeze the spectators into the rest of a small cell, which can cost more than on a wide face at this coverage. Only a metal atom that is added, bare or in a complex, may bond to spectators, and not if one of its ligands is their like. Any other bond to one counts as another species, and so as another step. Whether such a layer would form, or last at a process's temperature, isn't tested here. Each reactant and product is at its lowest found, in a cell of its own with the whole layer.", "the_layer_alone_in_rev-vdW-DF2": {"copies_by_their_bonds": {"O to 2 Si": 9, "O to 1 Mo and 2 Si": 6}, "it_rebuilds_the_face": "It moves atoms of the slab by up to about 1.5 Å."}, "search": "The learned potential PET-MAD began 18 scans and 40 guesses with the bonds half made, tried tops in 112 further arrangements of the spectators, and refined the lowest. DFT tried 2 of its lowest paths, and a lower one may exist. Moves between sites, of the spectators too, are taken to be faster than the step.", "known_errors": ["Against 15 barriers of small molecules on Ru, Rh, Ir and NiAl, derived from measurements (three are those of functionals that match molecular beams, one of them RPBE), the mean absolute error was 0.41 eV (46% of the mean size) in rev-vdW-DF2, 0.50 (55%) in r²SCAN+rVV10, 0.35 (39%) in optB88-vdW and 0.16 (18%) in RPBE. On average rev-vdW-DF2 put the 7 from the gas 0.56 eV (77%) too low, the 5 splittings on the surface 0.29 eV (31%) too low and the 3 recombinations 0.28 eV (22%) too high. In rev-vdW-DF2, 29 differences between them of over 0.2 eV (0.87 on average) were 58% off, and 86% had the right sign. So rev-vdW-DF2 missed our pass mark (0.2 eV and 25%, with differences under 50% off and 85% right in sign). RPBE met it. Trends between faces are barely tested. No measured case had a halogen, a precursor or a large ligand, or was on Mo or a silicide.", "In all 26 whole reactions that were checked against tabulated enthalpies (of metal halides, carbonyls and RuO₄), all four methods put the way from the gaseous precursor to the film too far uphill, by a mean 1.6 to 1.9 eV a molecule (47% to 57% of the mean size). Their spread doesn't show this error, and how it's shared among the steps is unknown.", "That check is of clean faces. Among spectators only two values were checked, water's binding among O on Ru and CO's barrier to burning among O on Rh (with 0.44 of a layer, against the measured 0.5), and the mean absolute error was 0.18 eV (20% of the mean size) in rev-vdW-DF2, 0.33 (37%) in r²SCAN+rVV10, 0.18 (21%) in optB88-vdW and 0.27 (30%) in RPBE. These are too few for a pass.", "A lower arrangement may exist. A fragment that is no step's reactant has seldom had such a start.", "Of 161 random states and tops on covered faces, a search twice as long from another seed found one lower by over 0.1 eV for 29 (18%), by 1.12 eV at most, and only a higher one for 25. It found one for 1 of the 2 that had none.", "In 14 random cases with no spin in the narrower cells, VASP's r²SCAN+rVV10 gave the saddles' heights over their two ends within 0.008 eV of this program's on average (1.0% of their mean size), and 0.04 eV at worst."], "outcome": "The top is a saddle that was converged on DFT's forces, with a negative curvature along its mode. DFT relaxations from its two sides gave the structures before and after it. Those could stop at 0.05 eV/Å, so either may be a shelf and no true minimum.", "top_above_the_reactants_eV": {"covered": {"r²SCAN+rVV10": 2.3, "optB88-vdW": 2.5, "RPBE": 2.41}, "clean": {"rev-vdW-DF2": 1.01, "r²SCAN+rVV10": 1.17, "optB88-vdW": 0.99, "RPBE": 1.12}}, "rise_of_the_top_from_the_clean_face_eV": {"r²SCAN+rVV10": 2.66, "optB88-vdW": 3.43, "RPBE": 3.44, "signs": "agree"}, "rates": {"about": "By transition-state theory, at kT/h over the highest in free energy of the top and the two sides, with no tunnelling, diffusion or count of equivalent paths. Where two fragments meet, a constant is per site, and is to be multiplied by both coverages. The adsorbate's atoms vibrate harmonically on a rigid slab, with imaginary modes and those under 50 cm⁻¹ raised to that, which understates the entropy of what is loosely bound. They leave out the layer's own vibrations and the entropy of its arrangements. The products apart have no energy here, so no rise to them is counted.", "°C": [200, 300, 400], "forward": {"rev-vdW-DF2_zero_point_change_to_the_top_eV": -0.03, "rev-vdW-DF2_prefactor_over_the_top_at_300_°C_per_s": "5.7e+12", "log10_rate_constant_per_s": {"rev-vdW-DF2": [-12.3, -7.9, -4.8], "r²SCAN+rVV10": [-11.5, -7.3, -4.3], "optB88-vdW": [-13.6, -9.0, -5.8], "RPBE": [-12.7, -8.2, -5.1], "range": [2.1, 1.7, 1.5], "range_without_RPBE": [2.1, 1.7, 1.5]}}}, "in_rev-vdW-DF2": {"apart": {"MoOBr*": "Mo to 2 Mo and 5 Si; O to 1 Si", "O*": "O to 1 Mo and 2 Si"}, "along_the_path": {"before": {"eV_against_the_top_on_the_structures_mesh": -0.78, "parting_Mo1–O3_Å": 2.0, "bonded": "Mo to 2 Mo and 4 Si; O to 1 Mo and 1 Si"}, "top": {"eV_against_the_top_on_the_structures_mesh": 0.0, "parting_Mo1–O3_Å": 2.72, "bonded": "Mo to 2 Mo and 5 Si; O to 1 Mo and 1 Si"}, "after": {"eV_against_the_top_on_the_structures_mesh": -0.71, "parting_Mo1–O3_Å": 3.53, "bonded": "Mo to 2 Mo and 5 Si; O to 1 Mo and 2 Si"}}, "at_the_top": {"bonds_to_the_slab_Å": {"Mo1–Si(s)": [2.41, 2.48, 2.49, 2.55, 2.71], "Mo1–Mo(s)": [3.26, 3.33], "O3–Si(s)": [1.66], "O3–Mo(s)": [2.24]}, "own_bonds_Å": {"Mo1–Br2": 2.41}, "bader_charge_e": -1.25, "bader_charges_e": {"Mo1": 0.49, "Br2": -0.4, "O3": -1.35}, "work_function_eV": {"the_layer_alone": 5.82, "with_it": 5.76}, "wavenumbers_cm-1": "69i 24 49 126 186 231 299 363 633", "to_the_nearest_spectators_Å": ["O3–O(l) 2.77", "O3–O(l) 2.98", "Mo1–O(l) 3.05"], "structure_Å": "Mo1 0.00 0.00 0.23; Br2 -0.50 -0.38 2.56; O3 -1.46 2.30 0.32; Si(s) 0.24 0.16 -2.46; Mo(s) -0.61 2.52 -1.74; Mo(s) 2.52 -0.66 -1.84; Si(s) 2.07 1.26 -0.29; Si(s) -1.43 -1.37 -1.28; Si(s) -2.23 1.05 -0.44; Si(s) 0.74 -2.16 -0.54; O(l) -3.89 1.09 -0.19; O(l) 0.09 4.84 0.56; O(l) 1.20 2.72 -0.45"}}, "notes": ["MoBr* is bonded to a spectator, which the reactant and the top weren't allowed to be. So the two sides aren't alike, and no energy or rate is taken from the products."], "notes_on_the_results": {"doubts": ["MoOBr*, with the layer, moves an atom of the slab by about 1.67 Å, so it doesn't simply lie on the face as that was cut.", "O*, with the layer, moves an atom of the slab by about 1.58 Å, so it doesn't simply lie on the face as that was cut.", "The top, with the layer, moves an atom of the slab by about 1.83 Å, so it doesn't simply lie on the face as that was cut."]}, "run_times": ["a search for a fragment's layers with the learned potential PET-MAD (105 atoms): 2,355 s on 16 vCPUs (AMD EPYC).", "anneals by molecular dynamics, and relaxations with a learned potential, and not DFT (99 atoms): 109 s on one shared H100.", "relaxations with a learned potential, and not DFT (99 atoms): 1 s on one shared H100.", "rev-vdW-DF2 relaxation of a slab in our DFT code, 5 runs (99 atoms): 56 to 125 s each on 16 vCPUs (AMD EPYC).", "rev-vdW-DF2 single point on a slab in our DFT code, with a search for lower electronic states, 3 runs (99 to 102 atoms): 24 to 260 s each on 16 vCPUs (AMD EPYC).", "a search for a fragment's poses with the learned potential PET-MAD (87 atoms): 553 s on 16 vCPUs (AMD EPYC).", "a search for a step's saddles with the learned potential PET-MAD, 2 runs (87 to 102 atoms): 835 to 1,713 s each on 16 vCPUs (AMD EPYC).", "a search for a fragment's poses among spectators with the learned potential PET-MAD (102 atoms): 645 s on 16 vCPUs (Intel Xeon).", "rev-vdW-DF2 search for a saddle and its ends in our DFT code, with the learned potential PET-MAD choosing the steps (102 atoms): 830 s on 16 vCPUs (Intel Xeon).", "r²SCAN+rVV10 single point on a slab in our DFT code, with a search for lower electronic states, 2 runs (99 to 102 atoms): 122 to 137 s each on 16 vCPUs (AMD EPYC).", "optB88-vdW single point on a slab in our DFT code, with a search for lower electronic states, 2 runs (99 to 102 atoms): 39 to 144 s each on 16 vCPUs (AMD EPYC, Intel Xeon).", "RPBE single point on a slab in our DFT code, with a search for lower electronic states, 2 runs (99 to 102 atoms): 28 to 65 s each on 16 vCPUs (AMD EPYC, Intel Xeon).", "rev-vdW-DF2 force constants of an adsorbate by finite differences in our DFT code (102 atoms): 314 s on 16 vCPUs (AMD EPYC)."]}